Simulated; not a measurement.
{"material": "amorphous Ga₀.₆Nb₀.₄O₁.₉ on 4H-SiC", "family": "amorphous insulators on GaN and silicon carbide", "design": {"channel": "4H-SiC", "host": "Ga", "guest": "Nb", "share": 0.4, "nitrogen": 0}, "what": "band alignment of amorphous Ga₀.₆Nb₀.₄O₁.₉ on 4H-SiC(0001)", "method": "The line-up is the mean of 10 stacks in r²SCAN, and the insulator's edges are the median of 6 vibrating cells in dielectric-dependent PBE0. All were quenched with the learned potential PET-MAD. The channel's edges are HSE06's, with spin–orbit coupling. The code is our DFT code, but for the channel's lattice and spin–orbit shift and the permittivity, which are VASP's. The interfaces are abrupt, with no interlayer. A stack has a gap if r²SCAN gives it over 0.3 eV at its one k-point. The others are averaged in, and the barriers are unsound if they are the majority. The optical permittivity is from r²SCAN in VASP.", "check_against_measurements": {"summary": "Barriers for holes were compared with 18 photoemission values from three groups, mostly of simple oxides on GaN. A change of insulator within one group's values was 0.63 eV off, against 1.03 eV for predicting no change, but among the metal oxides alone it was hardly better than predicting no change. Barriers for electrons failed the same check (1.6 eV off, no better than no change), and oxynitrides, the interface's own dipole and the other properties are unchecked.", "properties": {"barrier for holes": {"bar": "missed, with an error in a change of 0.63 eV, where 0.5 was allowed and predicting no change gives 1.03", "least_change_taken_as_resolved": "0.65 eV"}}, "failed": {"barrier for electrons": "an error in a change of 1.63 eV, against a bar of 0.50 and 1.60 for predicting no change"}}, "known_limit": "Against 12 measured cases on GaN and SiC, ten of this method's conduction edges were within about 0.8 eV, as often high as low. MgO's was about 3 eV too low, and that of an oxide of Al and Ti 1.5 eV too high. So a change in the barrier for electrons between insulators was no better than predicting none.", "caveats": ["By our own rule, a cell is partly crystallised if its cations' strongest Bragg peak is over half a perfect crystal's. Glassy ones have 0.15 to 0.4 of it, and some lie between.", "The hybrid's gaps of these glasses can miss those of real films by about 2 eV either way. Silica's is 9.9 eV against a measured 8.9 (Afanas'ev and Stesmans, 2000), and MgO's barriers on GaN are 2.3 eV for holes and 0.1 for electrons, against a measured 1.2 and 2.8 (Supardan and colleagues, 2019)."], "percent_of_stacks_with_a_gap": 100.0, "channel_gap_ev": 3.137, "values": {"electron_barrier_ev": -0.005, "hole_barrier_ev": 2.543, "insulator_gap_ev": 5.676, "density_g_cm3": 4.252, "optical_permittivity": 3.508}, "standard_errors_of_sampling": {"electron_barrier_ev": 0.104, "hole_barrier_ev": 0.104, "insulator_gap_ev": 0.053, "density_g_cm3": 0.076, "optical_permittivity": 0.074}, "partly_crystallised_but_counted_with_the_rest": {"stacks": "0 of 10", "cells_of_the_glass": "0 of 6"}, "definitions": "The barrier for holes is the channel's valence edge less the insulator's, and that for electrons is the insulator's conduction edge less the channel's. By our own rule, the glass's valence edge passes over one filled level for every 20 anions, which in oxides usually puts it 0.2 to 0.7 eV under the highest, and with nitrogen can put it further. Its conduction edge passes over up to as many empty levels that are spread over fewer than ten atoms.", "run_times": ["r²SCAN and HSE06 on the channel's crystal in our DFT code (8 atoms): 8 s on 16 vCPUs (Intel Xeon).", "melt, quench and vibrations of the glass with PET-MAD, 6 runs (110 atoms): 2,118 to 2,703 s each on 4 vCPUs (AMD EPYC).", "r²SCAN relaxation of the glass in our DFT code, 6 runs (110 atoms): 186 to 774 s each on 16 vCPUs (AMD EPYC, Intel Xeon).", "levels of the glass in our DFT code, once with HSE06 and twice with dielectric-dependent PBE0, 6 runs (110 atoms): 382 to 676 s each on 16 vCPUs (AMD EPYC, Intel Xeon).", "melt and quench of the insulator on the channel with PET-MAD, 10 runs (284 atoms): 1,337 to 2,484 s each on 16 vCPUs (AMD EPYC).", "r²SCAN relaxation of the stack in our DFT code, 10 runs (380 atoms): 254 to 841 s each on 16 vCPUs (Intel Xeon)."]}